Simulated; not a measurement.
{"formula": "BaSrAuGe3", "space_group": "Fmmm", "property": "plasma frequency and Fermi velocity", "method": {"name": "r²SCAN", "program": "The DFT code and BoltzTraP2 26.3.1", "known_error": "In our tests on 28 metals, its plasma frequencies missed the measured ones by 13% in the median and were mostly too high, most of all in the magnets Fe and FeSn, at 1.7 and 2.6 times the measured."}, "notes": ["BoltzTraP2 interpolated the bands from 760 irreducible k-points. The sums over the Fermi surface are at 300 K, without spin–orbit coupling. The plasma frequency is Drude's, unscreened. All electrons are taken to have one mean free path λ, which isn't calculated. Correlations that make electrons heavier are left out."], "structure": {"cell": {"a": 8.753, "b": 9.65, "c": 15.089}, "sites": [["Ba", "8h", 0, 0.2479, 0], ["Sr", "8f", 0.25, 0.25, 0.25], ["Au", "8i", 0, 0, 0.3313], ["Ge", "8i", 0, 0, 0.1655], ["Ge", "16n", 0.2487, 0, 0.0838]], "relaxed_in": "r²SCAN", "starting_structure": "a calculated one from the Open Quantum Materials Database"}, "values": {"plasma_frequency_eV": 1.87, "rms_fermi_velocity_1e5_m_per_s": 5.13, "resistivity_times_mean_free_path_1e-16_ohm_m2": 77.2, "lowest_plasma_frequency_eV": 1.28, "highest_plasma_frequency_eV": 2.16, "resistivity_times_mean_free_path_along_best_axis_1e-16_ohm_m2": 56.8, "resistivity_times_mean_free_path_along_worst_axis_1e-16_ohm_m2": 150}, "ground_state": {"method": "r²SCAN", "program": "dft", "energy_above_hull_meV_per_atom": 3, "magnetic_order": "none"}, "notes_on_the_results": {"notes": ["The plasma frequency is 2.16 eV along c, 2.05 along a and 1.28 along b, with a root mean square of 1.87. On their own k-mesh, these sums have 0.14 states per eV and atom at the Fermi level.", "The resistivity times λ is 56.8 × 10⁻¹⁶ Ω m² along c, 68.5 along a and 150 along b, with a harmonic mean of 77.2."]}, "run_times": {"this_property": ["r²SCAN single point with band energies, 7 runs (12 atoms, 147 k-points): from 11 s (bands at 50 k-points) to 51 s (bands at 320 k-points) on 16 vCPUs (AMD EPYC), summing to 4.2 min.", "BoltzTraP2, band interpolation and Boltzmann transport, 4 runs (12 atoms, 6 bands): from 4 s (296 irreducible k-points) to 9 s (760 irreducible k-points) on 4 vCPUs (AMD EPYC), summing to 23 s.", "Together these used 69 vCPU-minutes."]}}